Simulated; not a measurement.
{"formula": "BaAs2S4", "space_group": "P1", "property": "electric field gradients and quadrupole couplings", "method": {"name": "r²SCAN+rVV10", "program": "dft", "known_error": "In our tests on 74 crystals, 83 quadrupole couplings of various elements lay typically 10% from the measured ones, and within 25% four times in five, though small ones can be far off."}, "notes": ["The gradients are for atoms at rest. Vzz is the tensor's principal value of largest size. A coupling is the size of eQVzz/h, for the isotope's tabulated quadrupole moment Q (Stone, IAEA, INDC(NDS)-0833, 2021). A site's number counts its element's sites in the structure's order.", "The remaining notes are on the crystal's structure and ground state.", "The gap in r²SCAN+rVV10 is typically 20 to 30% too narrow, by our tests."], "caution": "The crystal's structure or ground state is in some doubt; see the notes after the results.", "values": {"sites": {"Ba": {"Vzz_1e21_V_per_m2": -8.48, "asymmetry": 0.24, "isotope": "137Ba", "quadrupole_coupling_size_MHz": 48.4, "highest_NQR_line_MHz": 24.4}, "As1": {"Vzz_1e21_V_per_m2": -20.6, "asymmetry": 0.33, "Vzz_axis": "at 45° to its shortest bond (to S)", "isotope": "75As", "quadrupole_coupling_size_MHz": 155, "highest_NQR_line_MHz": 78.7}, "As2": {"Vzz_1e21_V_per_m2": -21.6, "asymmetry": 0.35, "Vzz_axis": "at 34° to its shortest bond (to S)", "isotope": "75As", "quadrupole_coupling_size_MHz": 163, "highest_NQR_line_MHz": 83.1}, "S1": {"Vzz_1e21_V_per_m2": -16.6, "asymmetry": 0.62, "isotope": "33S", "quadrupole_coupling_size_MHz": 27.9, "highest_NQR_line_MHz": 14.8}, "S2": {"Vzz_1e21_V_per_m2": 17.5, "asymmetry": 0.18, "isotope": "33S", "quadrupole_coupling_size_MHz": 29.4, "highest_NQR_line_MHz": 14.8}, "S3": {"Vzz_1e21_V_per_m2": -16.4, "asymmetry": 0.33, "isotope": "33S", "quadrupole_coupling_size_MHz": 27.5, "highest_NQR_line_MHz": 14.0}, "S4": {"Vzz_1e21_V_per_m2": 19.2, "asymmetry": 0.17, "isotope": "33S", "quadrupole_coupling_size_MHz": 32.2, "highest_NQR_line_MHz": 16.2}}}, "structure": {"cell": {"a": 5.778, "b": 5.642, "c": 6.16, "alpha": 102.88, "beta": 89.36, "gamma": 104.34}, "sites": [["Ba", "1a", 0, 0, 0], ["As", "1a", 0.5299, 0.319, 0.6754], ["As", "1a", 1.0403, 0.572, 0.4651], ["S", "1a", 0.1385, 0.2231, 0.55], ["S", "1a", 0.5023, 0.95, 0.747], ["S", "1a", 0.675, 0.3106, 0.3256], ["S", "1a", 1.2056, 0.5906, 0.1484]], "relaxed_in": "r²SCAN+rVV10", "starting_structure": "a calculated one from the Alexandria database"}, "ground_state": {"method": "r²SCAN+rVV10", "program": "dft", "energy_above_hull_meV_per_atom": 67, "magnetic_order": "none"}, "notes_on_the_results": {"notes": ["By Löwdin's projections, As1's p orbital along the axis of Vzz holds 1.15 electrons, and the two across it 0.82 each on average; As2's p orbital along the axis of Vzz holds 1.11 electrons, and the two across it 0.83 each on average. These counts move charge from anions to cations, so they compare only between sites with like neighbours, and to about 0.03 electron. In our tests such counts followed large changes of a gradient, but not always those of about 10%.", "The remaining notes are on the crystal's structure and ground state.", "The crystal's relaxation moved far from the starting structure.", "The crystal lies 67 meV per atom above another structure of this formula, one built by analogy with a form of BaSb₂S₄, in space group P2_1/c."]}, "run_times": {"this_property": ["r²SCAN+rVV10 single point with electric field gradients (7 atoms, 210 k-points): 13 s on 16 vCPUs (AMD EPYC).", "r²SCAN+rVV10 single point (7 atoms, 210 k-points): 16 s on 16 vCPUs (AMD EPYC).", "Together these used 7.7 vCPU-minutes."]}}